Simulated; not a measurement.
{"formula": "K2CuAs", "space_group": "Cmcm", "property": "infrared spectrum", "method": {"name": "r²SCAN+rVV10, from the harmonic vibrations at Γ and the Born charges, with the response to a field in r²SCAN", "program": "dft", "known_error": "In our tests of r²SCAN on 200 measured infrared and Raman lines of 41 crystals, half of the frequencies were within 1.6% and nine in ten within 7%, soft ones worst, but no intensity was compared with a measurement."}, "notes": ["By symmetry, the optical modes are 3Ag + 3B1g + B2g + 2B3g, seen in Raman spectra alone; 3B1u + 4B2u + 3B3u, seen in infrared spectra alone; and 2Au, seen in neither.", "Only a few kinds of bond are examined in naming a mode's motion, so it may also stretch others.", "The lines are at their harmonic, transverse frequencies. Stability away from Γ wasn't calculated. Intensities are areas, averaged over directions and for a mole of the formula as it's written. A relative one has the largest as 100, and is null where symmetry forbids the line. Brackets give the direction of the field that is absorbed. Only the main shares of the kinetic energy are given.", "The remaining notes are on the crystal's structure and ground state.", "The gap in r²SCAN+rVV10 is typically 20 to 30% too narrow, by our tests."], "caution": "Some of these results are doubtful; see the notes after them.", "structure": {"cell": {"a": 9.944, "b": 7.527, "c": 5.786}, "sites": [["K", "8g", 0.169, 0.3544, 0.25], ["Cu", "4a", 0, 0, 0], ["As", "4c", 0, 0.7589, 0.25]], "relaxed_in": "r²SCAN+rVV10", "starting_structure": "a calculated one from the Materials Project"}, "values": {"infrared_active_lines": 10, "strongest_line_cm-1": 254, "its_intensity_km_per_mol": 85.3, "total_intensity_km_per_mol": 400, "highest_polar_longitudinal_frequency_cm-1": 292, "lines": [{"frequency_cm-1": 66, "symmetry": "B2u (∥ b)", "relative_intensity": 18, "raman_active": false, "kinetic_energy": "Cu 73%, As 20%"}, {"frequency_cm-1": 71, "symmetry": "B1g", "relative_intensity": null, "raman_active": true, "kinetic_energy": "K 59%, As 41%"}, {"frequency_cm-1": 94, "symmetry": "B3u (∥ a)", "relative_intensity": 15, "raman_active": false, "kinetic_energy": "Cu 56%, K 36%"}, {"frequency_cm-1": 94, "symmetry": "B1g", "relative_intensity": null, "raman_active": true, "kinetic_energy": "K 70%, As 30%"}, {"frequency_cm-1": 96, "symmetry": "Au", "relative_intensity": null, "raman_active": false, "kinetic_energy": "Cu 100%"}, {"frequency_cm-1": 98, "symmetry": "Ag", "relative_intensity": null, "raman_active": true, "kinetic_energy": "K 100%"}, {"frequency_cm-1": 99, "symmetry": "B1u (∥ c)", "relative_intensity": 71, "raman_active": false, "kinetic_energy": "K 63%, Cu 20%, As 16%"}, {"frequency_cm-1": 101, "symmetry": "B2u (∥ b)", "relative_intensity": 95, "raman_active": false, "kinetic_energy": "K 58%, Cu 31%"}, {"frequency_cm-1": 105, "symmetry": "B2g", "relative_intensity": null, "raman_active": true, "kinetic_energy": "K 100%"}, {"frequency_cm-1": 106, "symmetry": "Au", "relative_intensity": null, "raman_active": false, "kinetic_energy": "K 100%"}, {"frequency_cm-1": 108, "symmetry": "B1u (∥ c)", "relative_intensity": 0, "raman_active": false, "kinetic_energy": "Cu 82%, As 18%"}, {"frequency_cm-1": 121, "symmetry": "B3u (∥ a)", "relative_intensity": 37, "raman_active": false, "kinetic_energy": "K 88%"}, {"frequency_cm-1": 130, "symmetry": "B1g", "relative_intensity": null, "raman_active": true, "kinetic_energy": "K 71%, As 29%"}, {"frequency_cm-1": 133, "symmetry": "B2u (∥ b)", "relative_intensity": 3, "raman_active": false, "kinetic_energy": "K 98%"}, {"frequency_cm-1": 137, "symmetry": "B3g", "relative_intensity": null, "raman_active": true, "kinetic_energy": "K 79%, As 21%"}, {"frequency_cm-1": 140, "symmetry": "B3u (∥ a)", "relative_intensity": 62, "raman_active": false, "kinetic_energy": "As 56%, K 40%"}, {"frequency_cm-1": 149, "symmetry": "Ag", "relative_intensity": null, "raman_active": true, "kinetic_energy": "K 95%"}, {"frequency_cm-1": 172, "symmetry": "B3g", "relative_intensity": null, "raman_active": true, "kinetic_energy": "As 79%, K 21%"}, {"frequency_cm-1": 199, "symmetry": "Ag", "relative_intensity": null, "raman_active": true, "kinetic_energy": "As 95%", "motion": "stretches Cu–As"}, {"frequency_cm-1": 254, "symmetry": "B1u (∥ c)", "relative_intensity": 100, "raman_active": false, "kinetic_energy": "Cu 68%, As 31%", "motion": "stretches Cu–As"}, {"frequency_cm-1": 283, "symmetry": "B2u (∥ b)", "relative_intensity": 67, "raman_active": false, "kinetic_energy": "Cu 65%, As 35%", "motion": "stretches Cu–As"}]}, "ground_state": {"method": "r²SCAN+rVV10", "program": "dft", "energy_above_hull_meV_per_atom": 0, "magnetic_order": "none"}, "notes_on_the_results": {"notes": ["The second strongest line, at 101 cm⁻¹, is 95% as strong as the strongest, so a small error could make them change places.", "The Born charges, as means over directions and each element's atoms, are 1.06 for K, −0.01 for Cu and −2.10 for As. A line's dipole needn't follow from the mean Born charges, since their principal values run from −0.77 to 1.41 for Cu and from −2.52 to −1.44 for As."]}, "run_times": {"this_property": ["r²SCAN+rVV10 finite-difference Γ-point phonons with their ground state (8 atoms, 96 k-points): 36 s on 16 vCPUs (AMD EPYC).", "r²SCAN DFPT permittivity and Born charges with their ground state (8 atoms, 96 k-points, further k-points of its own for the field's response): 41 s on 16 vCPUs (AMD EPYC).", "Together these used 21 vCPU-minutes."]}}